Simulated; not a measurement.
{"formula": "Sn2O(SO4)", "space_group": "P-42_1c", "property": "point defect", "of": {"defect": "interstitial Li"}, "method": {"name": "HSE06 supercell at one k-point, with the atoms held where r²SCAN left them after a search in PBEsol, and corrected for its size", "program": "VASP 6.6.1, with our DFT code for the band gap and the permittivities, and pydefect 0.10.1 for the correction"}, "notes": ["Charges from +1 to −3 were calculated, in a supercell of 128 atoms whose images lie 14.2 Å apart. There, at one mean-value k-point, away from Γ, VASP relaxed eleven defect structures with PBEsol, and then, with r²SCAN, the best at each charge that the defect held. A relaxation stops, often at its first step in the second functional, once it is predicted to gain under 4 meV more in the first or 8 meV in the second, and that gain is counted. One that runs out of steps may have up to 50 meV left. The size correction (after Kumagai and Oba) uses a static permittivity of 15.7 to 17.3 by axis.", "The remaining notes are on the crystal's structure and ground state.", "The gap in r²SCAN is typically 20 to 30% too narrow, by our tests."], "caution": "Some of these results are doubtful; see the notes after them.", "structure": {"cell": {"a": 10.979, "c": 8.974}, "sites": [["Sn", "8e", 0.005, 0.1618, 0.1337], ["Sn", "8e", 0.0154, 0.2896, 0.757], ["S", "8e", 0.2072, 0.7925, 0.5078], ["O", "8e", 0.0169, 0.1266, 0.8881], ["O", "8e", 0.102, 0.8322, 0.5989], ["O", "8e", 0.1521, 0.321, 0.438], ["O", "8e", 0.1583, 0.7151, 0.0055], ["O", "8e", 0.1653, 0.1871, 0.65]], "relaxed_in": "r²SCAN", "starting_structure": "a calculated one from the Materials Project"}, "values": {"host_band_gap_eV": 4.59, "stable_charges": null, "transition_levels": null}, "ground_state": {"method": "r²SCAN", "program": "our DFT code", "energy_above_hull_meV_per_atom": 164, "magnetic_order": "none"}, "notes_on_the_results": {"notes": ["VASP then ran HSE06 on six of the defect's structures and on the perfect cell, with the atoms held. Those are the states that were stable in r²SCAN or might become so, and the hybrid hasn't tested any other charge. The valence-band top is the perfect cell's highest level, moved by r²SCAN's step from its k-point to the true top, and the gap of 4.6 eV is HSE06's by our DFT code. These values leave out spin–orbit coupling, which narrows the ground state's gap by 0.02 eV.", "The study in r²SCAN has these doubts. The closed shell at a charge of −1 came out unstable beside a stable open one, from whose structure it wasn't started. So a lower form or spin of it may have been missed, and its energy and levels aren't settled. A charge more negative than 0 would be unusual for this defect, and isn't counted. Whether a charge more negative than −1 is stable isn't known, since that turns on an energy that this method can't give. The hybrid ran only on its structures, so a level beside a charge of −1 and −2 isn't settled here either.", "As the Fermi level rises through the gap, the defect's charge seems to go from +1 to −2. (+1/−2) isn't settled, and came out 3.45 eV above the valence-band top and 1.15 eV below the conduction-band bottom. It takes more than one electron at once (negative U), and there the charge 0 lies 0.51 eV higher and −1 lies 0.53 eV higher.", "Counting from the valence-band top, the study from r²SCAN's energies, in the same gap, has (+1/−2) at 3.43 eV. Not all of that study's levels are settled.", "At a charge of +1, it has 4 O at 2.07 Å. At a charge of −2, with one unpaired electron and 51% of the atoms' spin on one Sn, it has 3 O at 1.87 to 1.93 Å, and one Sn atom has moved 2.3 Å away from it.", "At a charge of −3 at least one starting structure didn't settle, or rearranged the whole cell, and is left out. At a charge of −2 the defect has more electrons than its kind usually holds. The extra electrons may be trapped on the host's atoms beside it, and no run shows whether they would be lower if trapped far away.", "Only its likeliest places were calculated, so a lower one may have been missed. At a charge of −2 it has pushed one Sn so far that it may have taken that atom's site, and left that atom as the interstitial. The two may then cost less apart. Only the nearest neighbours are listed, so longer bonds may be left out.", "HSE06 often makes so wide a gap too narrow, by a few tenths of an eV or, in the widest, by over 2 eV, so levels may lie further from one edge or both than is given, and one just inside the true gap may be missed.", "The remaining notes are on the crystal's structure and ground state.", "Learned potentials relaxed some other structures of this formula and put them higher, and DFT didn't calculate them, so one may still be lower."], "on_the_method": {"known_error": "This sort of defect wasn't checked systematically, but donors' levels deeper than 0.1 eV were 0.3 eV from measured ones on average, and anion vacancies' 0.5 eV."}}, "run_times": {"this_property": ["Our DFT code, r²SCAN single point, 2 runs (64 atoms): 30 s (3×3×3 k-mesh) and 2.2 min (54 k-points) on 4 vCPUs (Intel Xeon).", "Our DFT code, HSE06 single point (64 atoms, 4 k-points): 5.3 min on 32 vCPUs (Intel Xeon).", "Our DFT code, r²SCAN single point with band energies (64 atoms, 16 k-points, bands at 4 k-points): 25 s on 16 vCPUs (Intel Xeon).", "Our DFT code, r²SCAN DFPT Γ-point phonons, permittivity and Born charges with their ground state (64 atoms, 3×3×3 k-mesh, further k-points of its own for the field's response): 9.2 min on 16 vCPUs (AMD EPYC).", "pydefect, finite-size charge corrections, 26 runs: 1 to 4 s each on 4 vCPUs, summing to 61 s.", "Its runs, timed or not, include those on the perfect crystal, and the semilocal search for the defect's structures."]}}